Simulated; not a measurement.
{"formula": "Ni4GaP", "space_group": "Pmc2_1", "property": "electric field gradients and quadrupole couplings", "method": {"name": "r²SCAN", "program": "our DFT code", "known_error": "In our tests on 74 crystals, 83 quadrupole couplings of various elements lay typically 10% from the measured ones, and within 25% four times in five, though small ones can be far off."}, "notes": ["The gradients are for atoms at rest. Vzz is the tensor's principal value of largest size. A coupling is the size of eQVzz/h, for the isotope's tabulated quadrupole moment Q (Stone, IAEA, INDC(NDS)-0833, 2021). A site's number counts its element's sites in the structure's order.", "The gradient at Ni1, Ni2, Ni3 and Ni4 is less sure than the known error says. In our repeats of gradients over 0.3 × 10²¹ V/m² that passed our other checks, our DFT code's and VASP's sizes differed by over a quarter at 17 of 48 sites of Ni and 12 of 44 of Ir, against 4% of all others."], "caution": "Some of these results are doubtful; see the notes after them.", "values": {"sites": {"Ni1": {"Vzz_1e21_V_per_m2": -2.76, "asymmetry": 0.9, "isotope": "61Ni", "quadrupole_coupling_size_MHz": 10.8, "highest_NQR_line_MHz": 6.1}, "Ni2": {"Vzz_1e21_V_per_m2": -4.02, "asymmetry": 0.55, "isotope": "61Ni", "quadrupole_coupling_size_MHz": 15.7, "highest_NQR_line_MHz": 8.26}, "Ni3": {"Vzz_1e21_V_per_m2": -2.92, "asymmetry": 0.91, "isotope": "61Ni", "quadrupole_coupling_size_MHz": 11.4, "highest_NQR_line_MHz": 6.45}, "Ni4": {"Vzz_1e21_V_per_m2": 2.75, "asymmetry": 0.36, "isotope": "61Ni", "quadrupole_coupling_size_MHz": 10.8, "highest_NQR_line_MHz": 5.5}, "Ga": {"Vzz_1e21_V_per_m2": -2.79, "asymmetry": 0.44, "Vzz_axis": "towards a neighbouring Ni", "isotope": "69Ga", "quadrupole_coupling_size_MHz": 11.5, "highest_NQR_line_MHz": 5.96}, "P": {"Vzz_1e21_V_per_m2": -2.23, "asymmetry": 0.94}}}, "structure": {"cell": {"a": 3.455, "b": 6.873, "c": 5.753}, "sites": [["Ni", "2a", 0, 0.0821, 0], ["Ni", "2a", 0, 0.2912, 0.3815], ["Ni", "2b", 0.5, 0.1687, 0.6602], ["Ni", "2b", 0.5, 0.4074, 0.08], ["Ga", "2a", 0, 0.3841, 0.7799], ["P", "2b", 0.5, 0.1234, 0.2767]], "relaxed_in": "r²SCAN", "starting_structure": "a calculated one, made by putting other elements into a structure from the Materials Project or the Crystallography Open Database and relaxing it with the learned potential PET-OMat"}, "ground_state": {"method": "r²SCAN", "program": "our DFT code", "energy_above_hull_meV_per_atom": 53, "magnetic_order": "none"}, "notes_on_the_results": {"notes": ["By Löwdin's projections, Ga's p orbital along the axis of Vzz holds 0.93 electrons, and the two across it 0.89 each on average. These counts move charge from anions to cations, so they compare only between sites with like neighbours, and to about 0.03 electron. In our tests an imbalance of under 0.2 electron followed the gradient poorly.", "At Ni1, Ni2, Ni3, Ni4 and P, a coarser mesh of k-points may change the gradient by up to a quarter, or by 0.04 × 10²¹ V/m² where it is small.", "Where the asymmetry is near 1, Vzz's sign and axis say little."]}, "run_times": {"this_property": ["Our DFT code, r²SCAN single point with electric field gradients (12 atoms, 1,350 k-points): 53 s on 16 vCPUs (AMD EPYC).", "Our DFT code, r²SCAN single point with electric field gradients (12 atoms, 600 k-points): 1.9 min on 4 vCPUs (Intel Xeon).", "Our DFT code, r²SCAN single point (12 atoms, 600 k-points): 2.2 min on 4 vCPUs (Intel Xeon).", "Together these used 31 vCPU-minutes."]}}